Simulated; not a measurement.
{"fragment": "WO2I2", "formula": "WO2I2", "face": "W(110)", "about": "Part of a network of reactions for the thermal atomic layer deposition of W on itself. The slab was cut from the crystal at rev-vdW-DF2's lattice (a = 3.172 Å), and is 6.7 Å thick, with its lowest 50% of atoms held. In rev-vdW-DF2's tests of this slab with Cl, CO and an adatom, a finer k-mesh than the energies' moved an energy of adsorption by up to 0.04 eV (2.1%), a wider cell (where the site was the same) by 0.010 eV (0.5%), and more held layers by 0.02 eV (0.8%), where the percentages are of those energies' mean size.", "method": "Plane-wave PAW DFT. rev-vdW-DF2 made the structures and vibrations, from starts that learned potentials proposed, and r²SCAN+rVV10, optB88-vdW and RPBE are single points on those structures. optB88-vdW is close kin to rev-vdW-DF2, so their agreement shows little, and RPBE has no dispersion, so it binds large fragments too weakly. A star marks what is adsorbed. Each fragment is alone in its cell on a clean face, where a film that grows is crowded and rough. Energies are electronic, with no zero-point energy unless they say so. The slab is W64, with its lowest 32 atoms held, in a cell of 1.14 nm² by 22.5 Å, with a dipole correction. Its k-mesh is 3×3 for structures and 3×3 for energies, which are extrapolated from a Gaussian smearing of 0.2 eV. Each energy had a search for lower electronic states. rev-vdW-DF2's also tested for a magnet, and the other methods have spin only where it found one. Free molecules and solids were relaxed in rev-vdW-DF2 too, in cells and meshes of their own, and each method has one cutoff for them and the slab. Atoms count as bonded within 1.22 times the sum of their covalent radii plus 0.1 Å, and hollows of different stacking aren't told apart. Wavenumbers are with the slab held still, so by the reduced mass the stretch of a bond to one of its atoms is too low, by up to about half where that atom is much the lighter.", "search": "The learned potential PET-MAD relaxed 112 starts, which were made by docking it at random sites. It then tried 96 changes to the lowest. Another learned potential relaxed 144 more starts. DFT relaxed 6 of the proposed structures.", "known_errors": ["Against 9 binding energies of H, O and small molecules on Ru, Rh and Ir, derived from measurements, the mean absolute error was 0.33 eV (29% of the mean size) in rev-vdW-DF2, 0.49 (43%) in r²SCAN+rVV10, 0.33 (29%) in optB88-vdW and 0.29 (25%) in RPBE. In rev-vdW-DF2, all of them were too strong. RPBE's error is mostly that of NH₃ and two alkanes, which it binds too weakly or not at all. In rev-vdW-DF2, 7 differences between them of over 0.2 eV (0.61 on average) were 25% off, and 100% had the right sign. So rev-vdW-DF2 missed our pass mark (0.2 eV and 25%, with differences under 50% off and 85% right in sign). Trends between faces are barely tested. No measured case had a halogen, a precursor or a large ligand, or was on Mo or a compound.", "In all 26 whole reactions that were checked against tabulated enthalpies (of metal halides, carbonyls and RuO₄), all four methods put the way from the gaseous precursor to the film too far uphill, by a mean 1.6 to 1.9 eV a molecule (47% to 57% of the mean size). Their spread doesn't show this error, and how it's shared among the steps is unknown.", "A random 75 early fragments were searched again, about three times as hard and from another seed. In rev-vdW-DF2 that found a state over 0.1 eV lower (3% of a mean formation energy) in 6 of them, by at most 0.8 eV. The larger ones among them had had about 50 to 65 starts on PET-MAD, where later ones have 112."], "first_starts_that_became_something_else_on_PET-MAD": {"WO2I* + I*": 40, "WO2* + 2 I*": 13, "WOI2* + O*": 5, "WOI* + I* + O*": 5}, "adsorption_energy_eV": {"reaction": "WO2I2(g) → WO2I2*", "rev-vdW-DF2": -5.42, "r²SCAN+rVV10": -6.04, "optB88-vdW": -5.29, "RPBE": -3.49, "range": "2.55 eV, 50% of their mean size (0.75 eV without RPBE)", "signs": "agree"}, "formation_energy_eV": {"reaction": "W(solid) + 2 HI(g) + 2 H2O(g) → WO2I2* + 3 H2(g)", "rev-vdW-DF2": -6.17, "r²SCAN+rVV10": -6.58, "optB88-vdW": -6.41, "RPBE": -4.47, "range": "2.11 eV, 36% of their mean size (0.41 eV without RPBE)", "signs": "agree"}, "desorption": {"about": "Whole, by detailed balance with an ideal gas, assuming that every collision sticks with no barrier, on 15 sites a nm². It may react sooner. The adsorbate's atoms vibrate harmonically on a rigid slab, with imaginary modes and those under 50 cm⁻¹ raised to that, which understates the entropy of what is loosely bound.", "°C": [200, 300, 400], "rev-vdW-DF2_zero_point_change_on_adsorbing_eV": 0.01, "free_energy_of_adsorption_at_10_Pa_eV": {"rev-vdW-DF2": [-3.94, -3.64, -3.35], "r²SCAN+rVV10": [-4.56, -4.26, -3.97], "optB88-vdW": [-3.81, -3.51, -3.22], "RPBE": [-2.01, -1.72, -1.42]}, "log10_rate_constant_per_s": {"rev-vdW-DF2": [-38.4, -28.5, -21.6], "r²SCAN+rVV10": [-45.0, -34.0, -26.2], "optB88-vdW": [-37.0, -27.3, -20.6], "RPBE": [-17.9, -11.6, -7.2], "range": [27.1, 22.4, 19.0], "range_without_RPBE": [8.0, 6.7, 5.6]}}, "in_rev-vdW-DF2": {"bonded": "W to 4 W; I to 1 W; I to 3 W; O to 1 W (×2)", "bonds_to_the_slab_Å": {"W1–W(s)": [2.65, 2.66, 2.86, 3.14], "I2–W(s)": [2.88], "I3–W(s)": [2.86, 2.94, 3.01], "O4–W(s)": [2.02], "O5–W(s)": [1.98]}, "own_bonds_Å": {"W1–I2": 2.82, "W1–I3": 3.18, "W1–O4": 1.85, "W1–O5": 1.88}, "bader_charge_e": -1.51, "bader_charges_e": {"W1": 1.23, "I2": -0.4, "I3": -0.35, "O4": -1.01, "O5": -0.98}, "work_function_eV": {"clean": 5.02, "with_it": 4.66}, "d_band_centre_of_the_bonded_atoms_when_clean_eV": 0.0, "largest_move_of_a_slab_atom_Å": 0.19, "wavenumbers_cm-1": "38 57 63 70 87 91 113 137 176 200 272 397 462 662 678", "poses_and_their_eV_above_it_on_the_structures_mesh": [["W to 4 W; I to 1 W; I to 3 W; O to 1 W (×2)", 0.0], ["W to 3 W; I to 2 W (×2); O to 1 W (×2)", 0.13], ["W to 4 W; I to 3 W (×2); O to 1 W", 0.26]], "structure_Å": "W1 0.00 0.00 2.11; I2 -2.38 1.28 2.92; I3 -1.34 -2.87 2.40; O4 1.49 -1.10 2.18; O5 0.91 1.64 2.13; W(s) -1.04 -1.14 -0.05; W(s) -1.92 1.43 0.08; W(s) 1.76 -1.15 0.18; W(s) 0.88 1.58 0.15; W(s) -2.85 -3.69 0.01; W(s) -0.04 -3.76 0.02"}, "doubts": ["Some of these results are doubtful; see the notes after them."], "notes_on_the_results": {"doubts": ["In DFT 2 of its 6 starts didn't stay whole, and the lowest of those became WO2* + 2 I*, so this minimum may be a high and short-lived one, whose energy is no guide to how strongly the face binds it."]}, "run_times": ["a search for a fragment's poses with the learned potential PET-MAD (69 atoms): 310 s on 16 vCPUs (AMD EPYC).", "relaxations with a learned potential, and not DFT (69 atoms): 16 s on one shared H100.", "rev-vdW-DF2 relaxation of a slab, 7 runs (64 to 69 atoms): 78 to 530 s each on 16 vCPUs (AMD EPYC, Intel Xeon).", "rev-vdW-DF2 single point on a slab, with a search for lower electronic states, 3 runs (64 to 69 atoms): 35 to 337 s each on 16 vCPUs (AMD EPYC).", "r²SCAN+rVV10 single point on a slab, with a search for lower electronic states, 2 runs (64 to 69 atoms): 196 to 477 s each on 16 vCPUs (Intel Xeon).", "optB88-vdW single point on a slab, with a search for lower electronic states, 2 runs (64 to 69 atoms): 52 to 75 s each on 16 vCPUs (AMD EPYC).", "RPBE single point on a slab, with a search for lower electronic states, 2 runs (64 to 69 atoms): 36 to 62 s each on 16 vCPUs (AMD EPYC).", "rev-vdW-DF2 force constants of an adsorbate by finite differences in the DFT code (69 atoms): 2,323 s on 16 vCPUs (Intel Xeon)."]}